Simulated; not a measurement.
{"series": "HCOOH* → CHOH* + O* on Ru(0001)", "what_changes": "the layer that covers the face", "about": "These values are gathered from the members' own records, and the series may have further members that aren't given here. A pair of members is compared in the methods that have both. The methods disagree on it if two put it in opposite orders, each by more than any stated margin, and it's otherwise too close to tell if one is within that margin. Signs are counted likewise. A percentage is null where the mean size is within the margin. Agreement between methods doesn't show that they're right.", "quantities": [{"quantity": "the top above the free molecule, in eV", "methods_and_checks": ["Plane-wave PAW DFT. rev-vdW-DF2 made the structures and vibrations, from starts that learned potentials proposed, and r²SCAN+rVV10, optB88-vdW and RPBE are single points on those structures. optB88-vdW is close kin to rev-vdW-DF2, so their agreement shows little. RPBE has no dispersion, so it binds large fragments too weakly, to the slab and to each other. A star marks what is adsorbed. Energies are electronic, with no zero-point energy unless they say so. PET-MAD ran with D3 dispersion. A covered cell keeps its whole layer, and no barrier to getting through that is counted. Against 15 barriers of small molecules on Ru, Rh, Ir and NiAl, derived from measurements (three are those of functionals that match molecular beams, one of them RPBE), the mean absolute error was 0.41 eV (46% of the mean size) in rev-vdW-DF2, 0.50 (55%) in r²SCAN+rVV10, 0.35 (39%) in optB88-vdW and 0.16 (18%) in RPBE. On average rev-vdW-DF2 put the 7 from the gas 0.56 eV (77%) too low, the 5 splittings on the surface 0.29 eV (31%) too low and the 3 recombinations 0.28 eV (22%) too high. In rev-vdW-DF2, 29 differences between them of over 0.2 eV (0.87 on average) were 58% off, and 86% had the right sign. So rev-vdW-DF2 missed our pass mark (0.2 eV and 25%, with differences under 50% off and 85% right in sign). RPBE met it. Trends between faces are barely tested. No measured case had a halogen, a precursor or a large ligand, or was on Mo or a silicide. That check is of clean faces. Among spectators only two values were checked, water's binding among O on Ru and CO's barrier to burning among O on Rh (with 0.44 of a layer, against the measured 0.5), and the mean absolute error was 0.18 eV (20% of the mean size) in rev-vdW-DF2, 0.33 (37%) in r²SCAN+rVV10, 0.18 (21%) in optB88-vdW and 0.27 (30%) in RPBE. These are too few for a pass."], "members": [{"member": "none", "rev-vdW-DF2": -0.25, "r²SCAN+rVV10": -0.47, "optB88-vdW": -0.23, "RPBE": 0.72}, {"member": "cymene*, 1 in the cell, or 0.6 a nm² (cymene is p-cymene, C10H14)", "note": "Its own record lists doubts.", "rev-vdW-DF2": -0.29, "r²SCAN+rVV10": -0.5, "optB88-vdW": -0.28, "RPBE": 0.72}, {"member": "(Cp)*, 2 in the cell, or 1.3 a nm² (Cp is cyclopentadienyl, C5H5)", "note": "Its own record lists doubts.", "rev-vdW-DF2": -0.04, "r²SCAN+rVV10": -0.19, "optB88-vdW": -0.05, "RPBE": 0.9}, {"member": "(EtCp)*, 2 in the cell, or 1.3 a nm² (EtCp is ethylcyclopentadienyl, C7H9)", "note": "Its own record lists doubts.", "rev-vdW-DF2": -0.17, "r²SCAN+rVV10": -0.37, "optB88-vdW": -0.18, "RPBE": 0.9}, {"member": "PhEt*, 2 in the cell, or 1.3 a nm² (PhEt is ethylbenzene, C8H10)", "note": "Its own record lists doubts.", "rev-vdW-DF2": -0.24, "r²SCAN+rVV10": -0.47, "optB88-vdW": -0.24, "RPBE": 0.94}, {"member": "chd*, 2 in the cell, or 1.3 a nm² (chd is 1,3-cyclohexadiene, C6H8)", "note": "Its own record lists doubts.", "rev-vdW-DF2": -0.13, "r²SCAN+rVV10": -0.27, "optB88-vdW": -0.17, "RPBE": 0.88}, {"member": "cod*, 2 in the cell, or 1.3 a nm² (cod is 1,5-cyclooctadiene, C8H12)", "note": "Its own record lists doubts.", "rev-vdW-DF2": -0.12, "r²SCAN+rVV10": -0.25, "optB88-vdW": -0.06, "RPBE": 0.83}, {"member": "dmbd*, 2 in the cell, or 1.3 a nm² (dmbd is 2,3-dimethylbutadiene, C6H10)", "note": "Its own record lists doubts.", "rev-vdW-DF2": -0.16, "r²SCAN+rVV10": -0.36, "optB88-vdW": -0.25, "RPBE": 0.8}, {"member": "dmpd*, 2 in the cell, or 1.3 a nm² (dmpd is 2,4-dimethylpentadienyl, C7H11)", "note": "Its own record lists doubts.", "rev-vdW-DF2": -0.16, "r²SCAN+rVV10": -0.29, "optB88-vdW": -0.22, "RPBE": 0.78}, {"member": "hfac*, 2 in the cell, or 1.3 a nm² (hfac is hexafluoroacetylacetonate, C5HO2F6)", "note": "Its own record lists doubts.", "rev-vdW-DF2": -0.21, "r²SCAN+rVV10": -0.29, "optB88-vdW": -0.26, "RPBE": 0.79}, {"member": "(Cp)*, 3 in the cell, or 1.9 a nm² (Cp is cyclopentadienyl, C5H5)", "note": "Its own record lists doubts.", "rev-vdW-DF2": -0.05, "r²SCAN+rVV10": -0.22, "optB88-vdW": -0.05, "RPBE": 1.06}, {"member": "(EtCp)*, 3 in the cell, or 1.9 a nm² (EtCp is ethylcyclopentadienyl, C7H9)", "note": "Its own record lists doubts.", "rev-vdW-DF2": -0.04, "r²SCAN+rVV10": -0.21, "optB88-vdW": -0.07, "RPBE": 1.31}, {"member": "(MeCp)*, 3 in the cell, or 1.9 a nm² (MeCp is methylcyclopentadienyl, C6H7)", "note": "Its own record lists doubts.", "rev-vdW-DF2": -0.09, "r²SCAN+rVV10": -0.27, "optB88-vdW": -0.11, "RPBE": 0.92}, {"member": "chd*, 3 in the cell, or 1.9 a nm² (chd is 1,3-cyclohexadiene, C6H8)", "note": "Its own record lists doubts.", "rev-vdW-DF2": -0.11, "r²SCAN+rVV10": -0.2, "optB88-vdW": -0.15, "RPBE": 1.01}, {"member": "CH2CHCHCH2*, 2 in the cell, or 2.0 a nm²", "note": "Its own record lists doubts.", "rev-vdW-DF2": -0.07, "r²SCAN+rVV10": -0.21, "optB88-vdW": -0.13, "RPBE": 0.95}, {"member": "acac*, 4 in the cell, or 2.5 a nm² (acac is acetylacetonate, C5H7O2)", "note": "Its own record lists doubts.", "rev-vdW-DF2": 0.06, "r²SCAN+rVV10": 0.03, "optB88-vdW": -0.05, "RPBE": 1.0}, {"member": "CH2CHCH2*, 3 in the cell, or 2.9 a nm²", "note": "Its own record lists doubts.", "rev-vdW-DF2": -0.15, "r²SCAN+rVV10": -0.27, "optB88-vdW": -0.17, "RPBE": 1.06}, {"member": "PF3*, 3 in the cell, or 2.9 a nm²", "note": "Its own record lists doubts.", "rev-vdW-DF2": -0.18, "r²SCAN+rVV10": -0.36, "optB88-vdW": -0.19, "RPBE": 0.9}, {"member": "tmm*, 3 in the cell, or 2.9 a nm² (tmm is trimethylenemethane, C4H6)", "note": "Its own record lists doubts.", "rev-vdW-DF2": 0.57, "r²SCAN+rVV10": 0.42, "optB88-vdW": 0.6, "RPBE": 2.1}, {"member": "Me-amd*, 5 in the cell, or 3.1 a nm² (Me-amd is N,N'-dimethylacetamidinate, C4H9N2)", "note": "Its own record lists doubts.", "rev-vdW-DF2": 0.36, "r²SCAN+rVV10": 0.22, "optB88-vdW": 0.28, "RPBE": 1.86}, {"member": "C2H5*, 5 in the cell, or 4.9 a nm²", "note": "Its own record lists doubts. ", "rev-vdW-DF2": 0.44, "r²SCAN+rVV10": 0.28, "optB88-vdW": 0.35, "RPBE": 1.74}, {"member": "CH3*, 6 in the cell, or 5.9 a nm²", "note": "Its own record lists doubts.", "rev-vdW-DF2": 0.23, "r²SCAN+rVV10": 0.08, "optB88-vdW": 0.07, "RPBE": 1.22}, {"member": "CO*, 6 in the cell, or 5.9 a nm²", "note": "Its own record lists doubts.", "rev-vdW-DF2": -0.09, "r²SCAN+rVV10": -0.22, "optB88-vdW": -0.03, "RPBE": 1.25}, {"member": "Cl*, 6 in the cell, or 5.9 a nm²", "note": "Its own record lists doubts.", "rev-vdW-DF2": 0.22, "r²SCAN+rVV10": 0.02, "optB88-vdW": 0.18, "RPBE": 1.34}, {"member": "O*, 6 in the cell, or 5.9 a nm²", "note": "Its own record lists doubts.", "rev-vdW-DF2": 0.17, "r²SCAN+rVV10": 0.02, "optB88-vdW": 0.17, "RPBE": 1.24}, {"member": "CO*, 10 in the cell, or 9.8 a nm²", "note": "Its own record lists doubts.", "rev-vdW-DF2": 0.25, "r²SCAN+rVV10": 0.09, "optB88-vdW": 0.28, "RPBE": 1.79}, {"member": "O*, 10 in the cell, or 9.8 a nm²", "note": "Its own record lists doubts.", "rev-vdW-DF2": 0.45, "r²SCAN+rVV10": 0.32, "optB88-vdW": 0.44, "RPBE": 1.56}, {"member": "F*, 12 in the cell, or 11.8 a nm²", "note": "Its own record lists doubts.", "rev-vdW-DF2": 0.36, "r²SCAN+rVV10": 0.09, "optB88-vdW": 0.4, "RPBE": 1.8}], "agreement": {"margin": 0.05, "all methods but RPBE": {"on_each_member's_sign": {"agree": 21, "disagree": 0, "too_close_to_tell": 7}, "on_each_pair's_order": {"agree": 272, "disagree": 5, "too_close_to_tell": 101}}, "all methods": {"on_each_member's_sign": {"agree": 7, "disagree": 18, "too_close_to_tell": 3}, "on_each_pair's_order": {"agree": 246, "disagree": 33, "too_close_to_tell": 99}}, "r²SCAN+rVV10 against rev-vdW-DF2": {"on_each_member's_sign": {"agree": 22, "disagree": 0, "too_close_to_tell": 6}, "on_each_pair's_order": {"agree": 296, "disagree": 0, "too_close_to_tell": 82}, "mean_difference": -0.158, "mean_absolute_difference_as_percent_of_the_mean_size": 77.9, "mean_absolute_difference_in_changes_between_members_as_percent_of_their_mean_size": 19.8}, "optB88-vdW against rev-vdW-DF2": {"on_each_member's_sign": {"agree": 23, "disagree": 0, "too_close_to_tell": 5}, "on_each_pair's_order": {"agree": 289, "disagree": 1, "too_close_to_tell": 88}, "mean_difference": -0.0243, "mean_absolute_difference_as_percent_of_the_mean_size": 20.8, "mean_absolute_difference_in_changes_between_members_as_percent_of_their_mean_size": 21.4}, "RPBE against rev-vdW-DF2": {"on_each_member's_sign": {"agree": 10, "disagree": 15, "too_close_to_tell": 3}, "on_each_pair's_order": {"agree": 272, "disagree": 20, "too_close_to_tell": 86}, "mean_difference": 1.14, "mean_absolute_difference_as_percent_of_the_mean_size": 562.0, "mean_absolute_difference_in_changes_between_members_as_percent_of_their_mean_size": 77.2}}}]}